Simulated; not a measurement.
{"formula": "SrCaZn2Si2", "space_group": "P-3m1", "property": "optical response and colour of a metal", "method": {"name": "r²SCAN", "program": "dft", "known_error": "In our tests on 21 metals, its reflectance near 633 nm missed the measured one by 4 percentage points in the median, but by 19 to 28 in copper, TiN and AuAl₂, and in an earlier test by 38 in VN."}, "notes": ["The spectrum is that of independent particles, without local fields or spin–orbit coupling. The free electrons' damping isn't calculated, but taken as 0.1 eV. The transitions between bands are smeared by 0.1 eV, and their lifetimes, which would smooth peaks and dips, are left out.", "A reflectance is a flat surface's at normal incidence, and the colour is that of its mirror reflection in daylight. They and ε are means over polarisations. The film is free-standing and has that mean ε, and the sunlight is AM1.5G. The sphere is far smaller than the wavelength, and a value for a range is a mean over photon energy. The dip is the lowest clear local minimum from 390 to 750 nm, and its place is only rough.", "The lowest plasmon is taken as the first energy at which ε₁ rises through zero with an ε₂ under 2, or under 5 if that zero is sharp. The strongest peak of energy loss can lie far higher. Over 8 eV ε₁ often grazes zero, so the plasmon can be many eV wide, and another zero could have counted. Its energy hasn't been tested against measurement."], "structure": {"cell": {"a": 4.235, "c": 8.647}, "sites": [["Sr", "1a", 0, 0, 0], ["Ca", "1b", 0, 0, 0.5], ["Zn", "2d", "1/3", "2/3", 0.2663], ["Si", "2d", "1/3", "2/3", 0.7383]], "relaxed_in": "r²SCAN", "starting_structure": "a calculated one from the Open Quantum Materials Database"}, "values": {"unscreened_plasma_energy_of_free_electrons_eV": 1.6, "least_unscreened_plasma_energy_over_polarisations_eV": 0.93, "polarisation_of_plasmon_and_onset": "across c", "lowest_plasmon_eV": 12.88, "interband_onset_eV": null, "reflectance_percent": {"450 nm": 40, "550 nm": 54, "633 nm": 55, "650 nm": 55}, "permittivity_at_633_nm": {"ε1": 8.9, "ε2": 26}, "dip_in_reflectance": {"wavelength_nm": 390, "reflectance_percent": 35}, "interband_ε2": {"0.5 eV": 2.8, "0.75 eV": 0.12, "1 eV": 5.1, "1.25 eV": 17, "1.5 eV": 16, "2 eV": 25, "3 eV": 8.9, "5 eV": 7.6}, "colour_CIELAB": {"L*": 78, "a*": -5, "b*": 13, "C*": 14}, "sunlight_absorbed_by_an_opaque_piece_percent": 53, "daylight_through_a_10_nm_film_percent": 21, "width_of_hyperbolic_range_eV": 0.0, "absorption_of_a_small_sphere_in_water_um2_per_um3": {"400 to 700 nm": 17, "700 to 1350 nm": 2.7}, "mean_interband_ε2_from_800_to_2500_nm": 8.5}, "ground_state": {"method": "r²SCAN", "program": "dft", "energy_above_hull_meV_per_atom": 0, "magnetic_order": "none"}, "notes_on_the_results": {"notes": ["The free electrons' plasma energy is 1.60 eV (1.9 across c and 0.9 along c). The plasmon is given for light polarised across c, where the crystal conducts best. That polarisation's ε₁ first rises through zero at 0.49 eV, but with an ε₂ of 7.4 that is too damped to count as a plasmon. The lowest zero that is sharp, or has little loss, is the plasmon at 12.88 eV.", "Up to 8 eV, the mean ε₂ of the transitions between bands has local peaks of 26 at 2.0 eV and 14 at 3.6 eV. For light polarised across c, the ε₂ of the transitions between bands is already over 1 at 0.3 eV, the lowest energy that is looked at, so no onset is given. But it falls under 1 higher up. Counting only energies below 5 eV, it stays there longest from 0.60 eV, and that stretch ends at 0.90 eV. A clear window, in which it stays under 1 just above the plasmon, is looked for only where the plasmon lies under 5 eV.", "At 633 nm, by axis, ε is 14 + 30i across c and −1.2 + 19i along c.", "Between 0.5 and 5 eV, a small sphere of it in water absorbs with its most prominent peak at 2.75 eV, where its cross-section for each volume is 25 μm² per μm³ and ε is 2.1 + 4.8i for the polarisation that absorbs most. By 5 eV that cross-section has risen further, to 65. The sphere's plasmon needs ε₁ near −3.5 and a small ε₂.", "From 3.63 eV to 5.42 eV, ε₁ is negative for one polarisation and positive for another, and that is the widest of several such stretches. But to count as hyperbolic it has to be larger in size than ε₂ in both, and no such range is 0.05 eV wide. Within that stretch it comes nearest at 4.25 eV, where ε is −5.5 + 10i across c and 3.7 + 6.9i along c."]}, "run_times": {"this_property": ["r²SCAN single point with independent-particle optics (6 atoms, 500 k-points, 49 empty bands, k·p interpolation between the k-points): 12 min on 4 vCPUs (AMD EPYC)."]}}